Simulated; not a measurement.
{"formula": "YZrRu6B4", "space_group": "Pmmm", "property": "electric field gradients and quadrupole couplings", "method": {"name": "r²SCAN", "program": "dft", "known_error": "In our tests on 74 crystals, none a known magnet or with a U, 83 quadrupole couplings lay typically 10% from the measured ones, but small ones can be far off, and in four salts with nearly degenerate d orbitals Fe's Mössbauer splittings were mostly 1.6 to 3 times too large."}, "notes": ["The gradients are for atoms at rest. Vzz is the tensor's principal value of largest size. A coupling is the size of eQVzz/h, for the isotope's tabulated quadrupole moment Q (Stone, IAEA, INDC(NDS)-0833, 2021). A site's number counts its element's sites in the structure's order.", "The gradients are those of the magnetic state, whose order, uneven filling of the orbitals or slight distortion can give a site a gradient or an asymmetry that the structure's symmetry forbids. Where it makes a site's atoms differ, the largest is given. An NQR line leaves out the hyperfine field of that order, which would split it."], "caution": "Some of these results are doubtful; see the notes after them.", "structure": {"cell": {"a": 2.998, "b": 5.459, "c": 9.403}, "sites": [["Y", "1a", 0, 0, 0], ["Zr", "1g", 0, 0.5, 0.5], ["Ru", "1d", 0.5, 0, 0.5], ["Ru", "1f", 0.5, 0.5, 0], ["Ru", "4v", 0.5, 0.258, 0.2584], ["B", "2q", 0, 0, 0.3311], ["B", "2r", 0, 0.5, 0.1657]], "relaxed_in": "r²SCAN", "starting_structure": "a calculated one, made by putting other elements into a structure from the Materials Project or the Crystallography Open Database and relaxing it with the learned potential PET-OMat"}, "values": {"sites": {"Y": {"Vzz_1e21_V_per_m2": 11.0, "asymmetry": 0.15}, "Zr": {"Vzz_1e21_V_per_m2": 4.4, "asymmetry": 0.72, "isotope": "91Zr", "quadrupole_coupling_size_MHz": 18.7, "highest_NQR_line_MHz": 5.19}, "Ru1": {"Vzz_1e21_V_per_m2": -5.84, "asymmetry": 0.66, "isotope": "101Ru", "quadrupole_coupling_size_MHz": 65.0, "highest_NQR_line_MHz": 18.2}, "Ru2": {"Vzz_1e21_V_per_m2": 6.8, "asymmetry": 0.4, "isotope": "101Ru", "quadrupole_coupling_size_MHz": 75.6, "highest_NQR_line_MHz": 22.0}, "Ru3": {"Vzz_1e21_V_per_m2": -6.22, "asymmetry": 0.8, "isotope": "101Ru", "quadrupole_coupling_size_MHz": 69.2, "highest_NQR_line_MHz": 18.9}, "B1": {"Vzz_1e21_V_per_m2": -0.22, "asymmetry": 0.43, "Vzz_axis": "along a", "isotope": "11B", "quadrupole_coupling_size_MHz": 0.22, "highest_NQR_line_MHz": 0.113}, "B2": {"Vzz_1e21_V_per_m2": -0.16, "asymmetry": 0.65, "Vzz_axis": "along a", "isotope": "11B", "quadrupole_coupling_size_MHz": 0.156, "highest_NQR_line_MHz": 0.083}}}, "ground_state": {"method": "r²SCAN", "program": "dft", "energy_above_hull_meV_per_atom": 31, "magnetic_order": "ferromagnetic"}, "notes_on_the_results": {"notes": ["At B2, a coarser mesh of k-points changes the gradient by 12%.", "By Löwdin's projections, B1's p orbital along the axis of Vzz holds 0.85 electrons, and the two across it 0.85 each on average; B2's p orbital along the axis of Vzz holds 0.84 electrons, and the two across it 0.85 each on average. These counts move charge from anions to cations, so they compare only between sites with like neighbours, and to about 0.03 electron. In our tests an imbalance of under 0.2 electron followed the gradient poorly.", "At Y, Zr, Ru1, Ru2 and Ru3, a coarser mesh of k-points may change the gradient by up to a quarter, or by 0.04 × 10²¹ V/m² where it is small.", "Where the asymmetry is near 1, Vzz's sign and axis say little.", "The remaining notes are on the crystal's structure and ground state.", "DFT often gives a metal weak moments that the real one lacks, so this one's may not be real."]}, "run_times": {"this_property": ["r²SCAN single point with electric field gradients, 2 runs (12 atoms, spin-polarised): 33 s (560 k-points) and 55 s (1,200 k-points) on 16 vCPUs (AMD EPYC).", "r²SCAN single point (12 atoms, 560 k-points, spin-polarised): 38 s on 16 vCPUs (AMD EPYC).", "Together these used 34 vCPU-minutes."]}}